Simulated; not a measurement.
{"property": "core-level binding energies and their shifts (XPS)", "surface": "bare AlN(10-10)", "species": "AsH3 (arsine), adsorbed whole. Its As is bonded to 1 Al of the surface.", "structure_from": "r²SCAN+rVV10 in our DFT code relaxed it, after a search with a learned potential. It's the lowest structure found in which the adsorbate stays whole, but the search also met a lower product of a reaction. In that functional it lies at -0.95 eV from the clean slab and the free adsorbate.", "series": ["Core levels after adsorption of the hydrides of Ge, As, Se and Br on bare AlN(10-10), changing the element", "Core levels after adsorption of the hydrides of group 15 on bare AlN(10-10), changing the element", "Core levels after adsorption of AsH3 on the bare nonpolar faces of hexagonal semiconductors, changing the compound"], "slab": "The slab was cut from the bulk crystal, with 4 bilayers and a bare, relaxed back. The lowest 2 are held. Here its cell has 48 Al, 48 N, As and 3 H in all, on 0.93 nm², which makes 1.08 of the added species per nm².", "definition": "A binding energy is the energy that takes one electron out of that atom's core shell, with the other electrons relaxed and the nuclei held, as in the main line of an X-ray photoelectron spectrum (XPS). It counts from the clean face's vacuum level, with the substrate's own lines held where they are on the clean face, as spectra are aligned in practice. A measured spectrum counts from the sample's Fermi level, and so lies several eV lower, so it's the distances between the lines here, the substrate's included, that compare with one. A shift is this line less the other, so that a positive one is a higher binding energy. Its initial-state part is the change in the depth of the shell's Kohn–Sham level without a hole, and its final-state part is the rest, which is negative where the hole is better screened. Satellites, multiplets and vibrations are left out.", "method": "Plane-wave PAW DFT in VASP 6.6.1, in r²SCAN, HSE06 and PBEsol, all on that one structure, with a cutoff of 450 eV, real-space projectors, Gaussian smearing of 0.05 eV, the Γ point, and the Coulomb kernel cut off across the vacuum. The PAW files are Al_GW, N_GW, As_GW and H. Each energy is the difference of two self-consistent total energies, with and without the hole (ΔSCF). The hole is spherical and has no spin, and the rest of the core is frozen. The runs have no spin. The electron leaves the slab. Our own classical correction turns the thin slab, with a hole in every cell, into a thick solid with one hole. It treats the hole as a charge in a layered dielectric (after Komsa and Pasquarello, Phys. Rev. Lett. 110, 095505, 2013), whose permittivity is the slab's own answer to a field in r²SCAN. With a hole the bands' fillings are held, with few or no empty bands, so VASP's warnings of too few bands and of their order are expected. The energy is minimised until a step gains under 3 meV, or for at most 16 steps (twice, if those still gain over 30), in PBEsol from the ground state's orbitals, and then in each other functional from the last one's. That aims at the state which grows out of the ground state, though where the hole pulls an empty level down, electrons can drift into it. Charges are Bader's, from critic2, and count the hole's own. They're only a rough guide to a shift, since a hole makes its atom's basin swell, and the border between two atoms of one element moves easily. So a species' gain of Bader electrons overstates what the hole draws from the slab, most of all where its atom is bonded to the surface. A bond here is a distance within about 0.4 Å of the sum of two covalent radii.", "scale": "The calculation gives only differences, so each functional is made to match one measured line of each element, which no shift depends on: As 3d5/2 at 41.7 eV from the Fermi level in arsenic (as given by the X-Ray Data Booklet), with HSE06 made to match r²SCAN on AsH3 gas instead; Al 2p3/2 at 72.7 eV from the Fermi level in aluminium (as given by Preobrajenski et al., 2021), with HSE06 made to match r²SCAN on AlCl3 gas instead; N 1s at 405.52 eV in NH3 gas (as given by Jana and Herbert, 2023). ", "known_errors": "Our lab check was on OH, water and small molecules on oxides, half of them on TiO₂. r²SCAN missed 14 measured shifts between two lines of one element in one sample by 0.30 eV on average, or 11% of their mean size (HSE06 by 0.31 eV and PBEsol by 0.29 eV), and by 1.1 at most, and had the right sign in 14 of the 14 of 0.2 eV or more. It missed 4 distances between lines of unlike elements by 0.34 eV on average, or 0.16% (HSE06 by 0.26 eV and PBEsol by 0.53 eV), and by 0.5 at most. That met our own marks. It had no case like this one, with such a species on this sort of substrate, so these values' errors may be larger. The scale of As and Al is set in a metallic crystal, and carries over to other materials less well. On such scales r²SCAN's binding energies of gases were off from measurements by -0.1 to +0.1 eV for Sn, -1.2 to -0.3 eV for Ti, -1.1 to -0.3 eV for Cr, +0.3 to +0.4 eV for Fe and +0.2 to +0.9 eV for Co (at most 0.3%), and no other element was tested. A distance between such a line and another element's has that error too, and shifts between like compounds should be surer. On the molecules by which we chose the PAW files, r²SCAN's shifts differed on average from those of all-electron PySCF, whose whole core relaxes, by 0.07 eV for As (3%; 3 molecules; 0.03 eV in the final-state part alone), 0.15 eV for Al (6%; 6 molecules; 0.09 eV in the final-state part alone) and 0.04 eV for N (1%; 8 molecules; 0.02 eV in the final-state part alone). In tests on a few insulators and semiconductors, a line moved by 0.03 eV on average and 0.16 at most with the holes twice as far apart, at the same coverage (21 holes, in PBEsol); by 0.03 eV on average and 0.10 at most with a thicker slab (9 holes, in PBEsol); by 0.01 eV on average and 0.08 at most with a finer k-mesh (15 holes, in PBEsol); by 0.03 eV on average and 0.13 at most with a cutoff of 600 eV and exact projectors (9 holes, in r²SCAN). Between our thin slabs of one compound, the distance of the substrate's own lines from each other varies by up to about 0.4 eV (0.7 in SrTiO₃). No shift of a surface species from a free molecule was checked against measurements, and such a one also has the error of the face's vacuum level. The lines are for this coverage, and include the field of the species in the other cells. In three PBEsol tests outside metals, a quarter of the coverage moved a line by 0.14 to 0.37 eV, or 14 to 27% of the species' change to the vacuum level. A line also depends on its structure: bonds 0.02 Å shorter moved one molecule's Hf 4f by 0.22 eV.", "substrate": {"about": "Its own lines are of a hole on one atom near the clean slab's middle, which is only 4 Å under its outermost atoms, moved by their initial-state shifts to the mean of that element's atoms there.", "binding_energy_eV": {"Al 2p3/2": {"r²SCAN": 77.53, "HSE06": 77.4, "PBEsol": 77.48}, "N 1s": {"r²SCAN": 401.11, "HSE06": 401.12, "PBEsol": 401.35}}, "electronic_permittivity_in_the_slab's_middle_in_r²SCAN": 4.4, "change_of_the_vacuum_level_from_the_clean_face's_in_r²SCAN_eV": -0.65}, "lines": [{"line": "As 3d5/2", "atom": "As1", "which_is": "As in AsH3, bonded to 3 H, and to Al of the surface", "atoms_like_it_with_itself": 1, "bond_lengths_ang": {"H": [1.5, 1.5, 1.51], "surface Al": [2.61]}, "height_over_the_clean_face's_outermost_heavy_atom_ang": 2.3, "binding_energy_eV": {"r²SCAN": 48.48, "HSE06": 48.53, "PBEsol": 48.34}, "shifts": [{"from": "free AsH3's As bonded to 3 H", "eV": {"r²SCAN": -0.46, "HSE06": -0.42, "PBEsol": -0.56}, "initial-state_part_in_r²SCAN_eV": 1.41, "final-state_part_in_r²SCAN_eV": -1.87}], "in_r²SCAN": {"bader_charge_without_and_with_the_hole_e": [0.57, 0.37], "species'_gain_of_bader_electrons_with_the_hole": 0.26, "correction_for_the_hole's_images_already_included_eV": 3.69}}, {"line": "Al 2p3/2", "atom": "Al2", "which_is": "surface Al bonded to 3 N, and to As of the species", "atoms_like_it_with_itself": 1, "bond_lengths_ang": {"N": [1.78, 1.87, 1.87], "species As": [2.61]}, "height_over_the_clean_face's_outermost_heavy_atom_ang": -0.1, "binding_energy_eV": {"r²SCAN": 77.97, "HSE06": 77.89, "PBEsol": 77.91}, "shifts": [{"from": "the substrate's own line", "eV": {"r²SCAN": 0.44, "HSE06": 0.49, "PBEsol": 0.43}, "initial-state_part_in_r²SCAN_eV": 0.4, "final-state_part_in_r²SCAN_eV": 0.04}], "in_r²SCAN": {"bader_charge_without_and_with_the_hole_e": [2.35, 2.48], "correction_for_the_hole's_images_already_included_eV": 3.35}}], "agreement_of_the_functionals": {"shifts_whose_sign_they_agree_on": 2, "shifts_whose_sign_they_disagree_on": 0, "their_mean_span": "0.10 eV, or 22% of the shifts' mean size"}, "clean_face's_top_atoms'_binding_energies_in_r²SCAN_eV": ["Al bonded to 3 N, 0.2 Å deep: 78.31", "Al bonded to 4 N, 0.8 Å deep: 77.14"], "structure": {"about": "In Å, with z along the outward normal. The atoms with lines are numbered, and the rest of the species and the slab's nearest atoms follow.", "cell_ang": [[10.556, 0.0, 0.0], [-4.685, 8.773, 0.0], [0.0, 0.0, 23.0]], "atoms": ["As1 0.00 0.00 0.00", "Al2 -0.57 1.07 -2.31", "H 1.44 -0.27 0.32", "H -0.38 0.71 1.28", "H -0.58 -1.34 0.32", "N -1.41 2.64 -2.25", "N -1.60 -0.28 -3.09", "N 1.12 1.17 -3.09", "Al -3.04 2.42 -3.02", "Al -0.32 3.87 -3.02", "N 0.94 -1.75 -2.24", "Al -1.89 0.27 -4.92", "Al 0.83 1.72 -4.92", "Al 2.15 2.56 -2.47", "Al -3.32 -0.36 -2.47", "Al -0.71 -1.96 -3.03", "Al 2.03 -0.49 -3.03", "N -1.80 -3.20 -2.24", "N 3.67 -0.29 -2.24", "N -2.79 1.93 -4.89", "N -0.05 3.39 -4.89", "N -0.25 0.46 -5.79", "N 1.33 4.10 -2.25", "N -4.15 1.18 -2.25"]}, "run_times": ["the ground state of a slab in VASP, in PBEsol and then r²SCAN and then HSE06, with its answer to a field (100 atoms): 468 s on 16 vCPUs (Intel Xeon).", "a core hole of a slab in VASP, in PBEsol and then r²SCAN and then HSE06, 2 runs (100 atoms): 298 to 452 s each on 16 vCPUs (AMD EPYC, Intel Xeon)."]}